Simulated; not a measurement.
{"formula": "Y2Ni3CuP4", "space_group": "P-4m2", "property": "relaxed structure and formation energy", "method": {"name": "r²SCAN", "program": "dft", "known_error": "On compounds other than oxides and halides in our tests, it missed measured formation enthalpies by 0.06 eV per atom and volumes by 1.6% on average. Its competing phases and elements may have used any of our builds. Put on one zero, their energies agreed within 0.13 meV per atom in nine of ten, but about one magnetic run in fifty ended in another state."}, "notes": ["A learned potential took the relaxation's first steps, and DFT finished it. No distortion of lower symmetry was looked for, except any that an order of spins or orbitals brings, so the crystal may be unstable against one.", "The hull is built from a list of measured and predicted phases of these elements, in the same method. Most of those were relaxed by a learned potential and then loosely by DFT, which in a few left the potential's cell as it was.", "In our tests the cohesive energies of 22 transition metals missed by 0.4 eV per atom on average, and a compound carries its elements' errors in proportion.", "The states at the Fermi level are averaged over about 0.1 eV.", "A label such as Ni1 counts that element's sites, in the structure's order.", "Our list of phases has no other structure of this formula, so none was compared."], "values": {"formation_energy_eV_per_atom": -0.989, "energy_above_hull_meV_per_atom": 36, "cohesive_energy_eV_per_atom": 4.95, "band_gap_eV": 0.0, "states_at_fermi_level_per_eV_per_atom": 0.3, "unenhanced_sommerfeld_coefficient_mJ_per_K2_per_mol_of_atoms": 0.7, "density_g_per_cm3": 6.22, "volume_Å3_per_atom": 14.45, "magnetic_order": "none", "dimensions_of_bonding": 3, "is_polar": false, "nearest_neighbours_Å": {"Ni–P": 2.25, "Cu–P": 2.35, "Y–P": 2.99}, "neighbours": {"Y": "8 P (4 at 2.99 and 4 at 3.02 Å), 6 Ni (2 at 3.05 and 4 at 3.06 Å) and 2 Cu at 3.05 Å [1 more P at 3.55 Å]", "Ni1": "4 P at 2.35 Å, 4 Cu at 2.82 Å and 4 Y at 3.05 Å [NiP₄ tetrahedron, angles 106 to 116°]", "Ni2": "5 P (4 at 2.25 and 1 at 2.27 Å) and 4 Y at 3.06 Å [distorted NiP₅ square pyramid]", "Cu": "4 P at 2.35 Å, 4 Ni at 2.82 Å and 4 Y at 3.05 Å [CuP₄ tetrahedron, angles 106 to 116°]", "P1 and P2": "4 Ni at 2.25 Å and 4 Y at 2.99 Å", "P3": "3 Ni (1 at 2.27 and 2 at 2.35 Å), 2 Cu at 2.35 Å and 4 Y at 3.02 Å"}, "shortest_distances_of_other_pairs_Å": {"Ni–Ni": 3.5, "Y–Y": 3.98, "Cu–Cu": 3.98}, "lowest_mixture_of_other_formulas": [{"formula": "YNi2P2", "space_group": "I4/mmm", "share_of_atoms": 0.75, "formation_energy_eV_per_atom": -1.088, "structure_is_from": "the Materials Project"}, {"formula": "YCu2P2", "space_group": "P-3m1", "share_of_atoms": 0.25, "formation_energy_eV_per_atom": -0.837, "structure_is_from": "Alexandria"}], "energy_above_that_mixture_meV_per_atom": 36}, "structure": {"cell": {"a": 3.985, "c": 9.099}, "sites": [["Y", "2g", 0, 0.5, 0.2544], ["Ni", "1a", 0, 0, 0], ["Ni", "2g", 0, 0.5, 0.6141], ["Cu", "1b", 0.5, 0.5, 0], ["P", "1c", 0.5, 0.5, 0.5], ["P", "1d", 0, 0, 0.5], ["P", "2g", 0, 0.5, 0.8638]], "relaxed_in": "r²SCAN", "before_relaxation": {"source": "a calculated one from the Alexandria database", "space_group": "P-4m2", "cell": {"a": 4.002, "c": 9.176}, "sites": [["Y", "2g", 0, 0.5, 0.2544], ["Ni", "1a", 0, 0, 0], ["Ni", "2g", 0, 0.5, 0.6158], ["Cu", "1b", 0.5, 0.5, 0], ["P", "1c", 0.5, 0.5, 0.5], ["P", "1d", 0, 0, 0.5], ["P", "2g", 0, 0.5, 0.8638]]}}, "notes_on_the_results": {"notes": ["Through its 8 P, Y shares faces with 4 Y and 5 Ni, edges with 4 Y, 2 Ni and 2 Cu, and corners with 4 Y, 8 Ni and 4 Cu. Through its 4 P, Ni1 shares edges with 4 Y and 4 Cu, and corners with 8 Y and 8 Ni (Ni–P–Ni 116 to 122°). Through its 5 P, Ni2 shares faces with 5 Y, edges with 4 Ni, and corners with 4 Y, 6 Ni (Ni–P–Ni 122 to 125°) and 2 Cu. Through its 4 P, Cu shares edges with 4 Y and 4 Ni, and corners with 8 Y, 4 Ni and 4 Cu (Cu–P–Cu 116°).", "The formation energy is relative to hcp Y (ferromagnetic in r²SCAN, unlike the real metal; the moments lower that metal by about 40 meV per Y atom), ferromagnetic fcc Ni, fcc Cu and black P (measured enthalpies usually start from red P or else from white P, which lies higher).", "No lower state came from starting with parallel spins."]}, "run_times": {"relaxation_and_ground_state": ["The learned potential PET-OMat, first guess at the structure, which DFT may not use (10 atoms): 6 s on 4 vCPUs (AMD EPYC).", "r²SCAN single point, 5 runs (10 atoms): from 11 s (256 k-points, light settings) to 24 s (600 k-points) on 4 vCPUs (AMD EPYC), summing to 91 s.", "r²SCAN relaxation (10 atoms, 256 k-points, 6 steps): 26 s on 4 vCPUs (AMD EPYC).", "r²SCAN relaxation (10 atoms, 600 k-points, 4 steps): 13 s on 16 vCPUs (AMD EPYC).", "r²SCAN single point with band energies (10 atoms, 294 k-points, bands at 160 k-points): 11 s on 16 vCPUs (AMD EPYC).", "Together these used 15 vCPU-minutes."]}}